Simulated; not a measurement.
{"formula": "C14H16N4S2Si", "space_group": "P-1", "property": "band gap", "method": {"name": "HSE06, without phonons or spin–orbit coupling, but for the values that name the coupling", "program": "dft", "known_error": ""}, "notes": ["HSE06's band edges were sought on its k-mesh, at points where the ground state's bands lie at or near their edges, and where its own levels pointed to a narrower gap. So a place that symmetry doesn't fix is usually taken from those bands, and is only rough.", "Coordinates of k are in the reciprocal axes of the conventional cell."], "values": {"band_gap_eV": 3.38, "gap_type": "indirect", "valence_top_at": "Γ", "conduction_bottom_at": "zone-boundary point k = (0.5, −0.5, 0.5)", "least_direct_gap_eV": 3.48, "least_direct_gap_at": "near k = (0.33, −0.5, 0.56)", "band_gap_with_spin_orbit_eV": 3.38}, "structure": {"cell": {"a": 7.108, "b": 8.414, "c": 13.455, "alpha": 105.52, "beta": 95.19, "gamma": 97.14}, "sites": [["N", "2i", 0.0543, 0.457, 0.2491], ["N", "2i", 0.1389, 0.3789, 0.7904], ["N", "2i", 0.3082, 0.1065, 0.6857], ["N", "2i", 0.3865, 0.8902, 0.5761], ["H", "2i", 0.0037, 0.0562, 0.6323], ["H", "2i", 0.0349, 0.3672, 0.9349], ["H", "2i", 0.1121, 0.2261, 0.2674], ["H", "2i", 0.1038, 0.7817, 0.4962], ["H", "2i", 0.1172, 0.3891, 0.3836], ["H", "2i", 0.117, 0.0573, 0.8768], ["H", "2i", 0.1512, -0.0186, 0.0423], ["H", "2i", 0.205, 0.4246, 0.1157], ["H", "2i", 0.3078, 0.3926, 0.3053], ["H", "2i", 0.3165, 0.6892, 0.8608], ["H", "2i", 0.3476, 0.6118, 0.0256], ["H", "2i", 0.3568, 0.1677, 0.4749], ["H", "2i", 0.4336, 0.7245, 0.4394], ["H", "2i", 0.4296, 0.1098, 0.1737], ["H", "2i", 0.4983, 0.6663, 0.5543], ["H", "2i", 0.5072, 0.4128, 0.7793], ["Si", "2i", 0.3531, 0.2892, 0.7912], ["C", "2i", 0.0252, 0.4187, 0.8699], ["C", "2i", 0.0932, 0.48, 0.1547], ["C", "2i", 0.0907, 0.4596, 0.7172], ["C", "2i", 0.1417, 0.0175, 0.623], ["C", "2i", 0.1541, 0.3598, 0.3045], ["C", "2i", 0.1907, 0.8831, 0.5557], ["C", "2i", 0.2399, 0.1165, 0.935], ["C", "2i", 0.2578, 0.0739, 0.028], ["C", "2i", 0.3799, 0.2324, 0.9148], ["C", "2i", 0.4162, 0.1459, 0.1021], ["C", "2i", 0.4422, 0.7412, 0.9176], ["C", "2i", 0.4592, 0.0263, 0.6564], ["C", "2i", 0.4602, 0.6983, 0.0104], ["C", "2i", 0.4973, 0.7706, 0.5204], ["S", "2i", 0.2014, 0.4609, 0.6126], ["S", "2i", 0.3135, 0.9045, 0.2864]], "relaxed_in": "r²SCAN+rVV10", "starting_structure": "a measured one from the Crystallography Open Database"}, "ground_state": {"method": "r²SCAN+rVV10", "program": "dft", "energy_above_hull_meV_per_atom": 235, "band_gap_eV": 2.64, "magnetic_order": "none"}, "notes_on_the_results": {"notes": ["Spin–orbit coupling doesn't change the gap in r²SCAN on this structure, and so is taken not to change HSE06's.", "The remaining notes are on the crystal's structure and ground state.", "Its volume ends 6% smaller than in the measured structure from which it began. The calculation leaves out thermal and zero-point expansion."]}, "run_times": {"this_property": ["HSE06 single point with band energies (74 atoms, 12 k-points, bands at 7 k-points): 75 s on 32 vCPUs (Intel Xeon).", "r²SCAN single point, 2 runs (74 atoms): 11 s (18 k-points) and 30 s (64 k-points) on 16 vCPUs (Intel Xeon).", "r²SCAN single point with band energies, 3 runs (74 atoms, 18 k-points): from 24 s (bands at 15 k-points) to 35 s (bands at 44 k-points) on 16 vCPUs, summing to 88 s.", "r²SCAN+SOC single point with band energies (74 atoms, 18 k-points, with a search for the band edges over many further k-points): 58 s on 16 vCPUs (Intel Xeon).", "Together these used 90 vCPU-minutes.", "Of these, the runs added for a study of the band edges with spin–orbit coupling (methods run: r²SCAN, r²SCAN+SOC) used 50 vCPU-minutes.", "A calculation may also rest on runs that weren't added for it."]}}